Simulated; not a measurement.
{"formula": "NdCoAl4", "space_group": "Pmma", "property": "Bader charges", "method": {"name": "r²SCAN, with Bader's analysis of the density", "program": "our DFT code", "known_error": "In our tests on ten compounds of lanthanides with 4f in the core, our DFT code's charge on the lanthanide was 0.03 to 0.08 e higher than VASP's, and no other element's differed by more."}, "notes": ["Sites are numbered by element in the order of the structure's list, and are given only where an element's atoms differ by 0.05 e or more.", "A Bader charge is not an oxidation state: in a salt it's usually smaller, and in an alloy it also counts how the atoms share the space.", "Our own script averages the atoms' charges, and gives any maximum of the density on a bond between two like atoms of a non-metal or metalloid to those atoms.", "Electrons between the atoms, as in an electride, count as an atom's unless the density has a maximum there.", "The remaining notes are on the crystal's structure and ground state.", "Nd is calculated as trivalent, with its 4f electrons held in the core, so their moment and levels are left out. Its PAW file is pslibrary's, regenerated with an added f projector that was set by agreement with VASP."], "caution": "The crystal's structure or ground state is in some doubt; see the notes after the results.", "values": {"mean_charges_e": {"Nd": 1.26, "Co": -4.27, "Al": 0.75}, "charges_of_unlike_sites_e": {"Al1": 1.39, "Al2": 0.65, "Al3": 0.48}, "mean_basin_volumes_Å3": {"Nd": 20.8, "Co": 30.4, "Al": 13.5}}, "structure": {"cell": {"a": 7.644, "b": 4.011, "c": 6.858}, "sites": [["Nd", "2e", 0.25, 0, 0.3849], ["Co", "2e", 0.25, 0, 0.8174], ["Al", "2a", 0, 0, 0], ["Al", "2f", 0.25, 0.5, 0.0413], ["Al", "4j", 0.0712, 0.5, 0.7025]], "relaxed_in": "r²SCAN", "starting_structure": "a calculated one from the Materials Project"}, "ground_state": {"method": "r²SCAN", "program": "our DFT code", "energy_above_hull_meV_per_atom": 0, "magnetic_order_without_4f_moments": "none"}, "notes_on_the_results": {"notes": ["The remaining notes are on the crystal's structure and ground state.", "Learned potentials relaxed some other structures of this formula and put them higher, and DFT didn't calculate them, so one may still be lower."]}, "run_times": {"this_property": ["Our DFT code, r²SCAN single point with Bader charges (12 atoms, 450 k-points): 17 s on 16 vCPUs (AMD EPYC)."]}}